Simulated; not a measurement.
{"formula": "Li3Fe(BO3)2", "space_group": "P-1", "property": "magnetic ground state among collinear orders", "method": {"name": "r²SCAN+U (U = 2.5 eV on Fe)", "program": "dft", "known_error": "On oxides and halides with a U in our tests, it told rightly whether a magnet has a net moment or is an antiferromagnet in 158 of 184, missed measured ordered moments by 0.3 μB on average, and gave an order to 10 of 11 that really have none. Its competing phases and elements may have used any of our builds. Put on one zero, their energies agreed within 0.13 meV per atom in nine of ten, but about one magnetic run in fifty ended in another state."}, "notes": ["The moments are spins alone, and a site's is that within a sphere whose radius is about 0.4 of its atom's shortest bond.", "A label such as O1 counts that element's sites, in the structure's order.", "In our tests on oxides, the gap in r²SCAN with a U missed measured ones by 0.5 eV on average, and was about as often too wide as too narrow."], "caution": "Some of these results are doubtful; see the notes after them.", "values": {"magnetic_order": "antiferromagnetic", "kind_of_order_is_decided_in_this_method": true, "net_moment_μB_per_formula_unit": 0.0, "site_moments_μB": {"Fe": [3.79, -3.79], "O1": [0.11, -0.11], "O3": [0.1, -0.1], "O4": [0.12, -0.12], "O6": [0.1, -0.1]}, "list_of_orders": [{"order": "the ground state's order (spins opposed in all of the Fe–Fe pairs at 3.83 Å, all at 4.71 Å, all at 6.22 Å and none at 6.25 Å)", "energy_meV_per_magnetic_atom": -4.6}, {"order": "spins opposed in all of the Fe–Fe pairs at 3.83 Å, all at 4.71 Å, none at 6.22 Å and all at 6.25 Å", "energy_meV_per_magnetic_atom": -4.5}, {"order": "spins opposed in all of the Fe–Fe pairs at 3.83 Å, none at 4.71 Å, all at 6.22 Å and all at 6.25 Å", "energy_meV_per_magnetic_atom": -4.4}, {"order": "spins opposed in all of the Fe–Fe pairs at 3.83 Å, none at 4.71 Å, none at 6.22 Å and none at 6.25 Å", "energy_meV_per_magnetic_atom": -4.3}, {"order": "parallel spins", "energy_meV_per_magnetic_atom": 0}]}, "structure": {"cell": {"a": 4.983, "b": 6.218, "c": 7.898, "alpha": 75.09, "beta": 89.48, "gamma": 89.63}, "sites": [["Li", "2i", 0.1684, 0.2587, 0.3894], ["Li", "2i", 0.1764, 0.9655, 0.7393], ["Li", "2i", 0.3223, 0.0973, 0.0736], ["Fe", "2i", 0.3511, 0.4476, 0.7312], ["B", "2i", 0.1642, 0.6773, 0.0865], ["B", "2i", 0.3363, 0.8312, 0.4277], ["O", "2i", 0.115, 0.3211, 0.9117], ["O", "2i", 0.2034, 0.9913, 0.3129], ["O", "2i", 0.2192, 0.7206, 0.5878], ["O", "2i", 0.2889, 0.5155, 0.2187], ["O", "2i", 0.3044, 0.8305, 0.968], ["O", "2i", 0.3953, 0.2262, 0.6006]], "relaxed_in": "r²SCAN+U (U = 2.5 eV on Fe)", "starting_structure": "a calculated one from the Alexandria database"}, "ground_state": {"method": "r²SCAN+U", "program": "dft", "energy_above_hull_meV_per_atom": 30}, "notes_on_the_results": {"notes": ["By their coarse meshes of k-points, the list's energies can be several meV off.", "Another structure of this formula, one from the Materials Project in space group P2_1/c, lies 20 meV per atom below the crystal.", "Spins are opposed in all of the Fe–Fe pairs at 3.83 Å and in all at 4.71 Å. The spins form alternating (−1 1 2) layers, 2.9 Å apart.", "This is the lowest state found from 17 collinear starts. The list's distances and energies, per Fe, are from rougher runs with fewer k-points, on the structure relaxed from parallel spins. With the full k-points, and relaxed only where that promised a gain, this state lies 4.6 meV per Fe below parallel spins. Relaxing this order promised next to no gain, so its structure is the one to which the parallel start relaxed. The list leaves out further states, from −3.1 up."]}}